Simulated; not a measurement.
{"formula": "C10H11NO4S", "space_group": "P-1", "property": "Bader charges", "method": {"name": "r²SCAN+rVV10, with Bader's analysis of the density", "program": "our DFT code", "known_error": "In our tests on over 100 crystals, our DFT code's and VASP's mean charges of an element differed by 0.01 e in the median, and by about 0.3 e at most, in perchlorates, where our DFT code's match a calculation with all the electrons."}, "notes": ["Sites are numbered by element in the order of the structure's list, and are given only where an element's atoms differ by 0.05 e or more.", "A Bader charge is not an oxidation state: in a salt it's usually smaller, and in an alloy it also counts how the atoms share the space.", "Our own script averages the atoms' charges, and gives any maximum of the density on a bond between two like atoms of a non-metal or metalloid to those atoms.", "The remaining notes are on the crystal's structure and ground state.", "In a crystal of molecules, the gap in r²SCAN+rVV10 was typically 35 to 45% narrower than by G₀W₀ in our tests."], "structure": {"cell": {"a": 6.747, "b": 9.439, "c": 9.223, "alpha": 65.02, "beta": 86.2, "gamma": 88.13}, "sites": [["C", "2i", 0.0574, 0.4146, 0.2176], ["C", "2i", 0.0463, 0.8458, 0.3706], ["C", "2i", 0.0901, 0.2792, 0.9015], ["C", "2i", 0.109, 0.6899, 0.1354], ["C", "2i", 0.1396, 0.552, 0.8193], ["C", "2i", 0.182, 0.5371, 0.1934], ["C", "2i", 0.2156, 0.4006, 0.88], ["C", "2i", 0.2599, 0.8455, 0.3085], ["C", "2i", 0.3686, 0.696, 0.4076], ["C", "2i", 0.3707, 0.9919, 0.2858], ["H", "2i", -0.0352, 0.9423, 0.2833], ["H", "2i", -0.0278, 0.7363, 0.3967], ["H", "2i", 0.0448, 0.8623, 0.4811], ["H", "2i", 0.1121, 0.2957, 0.2625], ["H", "2i", 0.1457, 0.1602, 0.9462], ["H", "2i", 0.3369, 0.5136, 0.218], ["H", "2i", 0.2909, 0.0955, 0.2071], ["H", "2i", 0.3692, 0.3781, 0.9103], ["H", "2i", 0.3775, 0.4013, 0.5526], ["H", "2i", 0.3777, 0.9962, 0.402], ["H", "2i", 0.4783, 0.0045, 0.7648], ["O", "2i", 0.2033, 0.8147, 0.7323], ["O", "2i", 0.279, 0.5731, 0.4861], ["O", "2i", 0.443, 0.6511, 0.8322], ["O", "2i", 0.4367, 0.293, 0.6024], ["N", "2i", 0.2709, 0.6813, 0.793], ["S", "2i", 0.272, 0.8447, 0.1048]], "relaxed_in": "r²SCAN+rVV10", "starting_structure": "a measured one from the Crystallography Open Database"}, "values": {"mean_charges_e": {"C": 0.18, "H": 0.12, "O": -0.87, "N": 0.36, "S": 0.03}, "charges_of_unlike_sites_e": {"C1": 0.02, "C2": -0.01, "C3": 0.0, "C4": -0.15, "C5": 0.23, "C6": 0.02, "C7": 0.01, "C8": -0.01, "C9": 1.65, "C10": -0.01, "H1": 0.05, "H2": 0.05, "H3": 0.04, "H4": 0.11, "H5": 0.1, "H6": 0.1, "H7": 0.03, "H8": 0.12, "H9": 0.65, "H10": 0.04, "H11": 0.06, "O1": -0.5, "O2": -1.25, "O3": -0.49, "O4": -1.23}, "mean_basin_volumes_Å3": {"C": 9.2, "H": 6.1, "O": 16.9, "N": 7.1, "S": 26.6}}, "ground_state": {"method": "r²SCAN+rVV10", "program": "our DFT code", "energy_above_hull_meV_per_atom": 304, "magnetic_order": "none"}, "notes_on_the_results": {"notes": ["The remaining notes are on the crystal's structure and ground state.", "Its volume ends 8% smaller than in the measured structure from which it began. The calculation leaves out thermal and zero-point expansion."]}, "run_times": {"this_property": ["Our DFT code, r²SCAN+rVV10 single point with Bader charges (54 atoms, 80 k-points): 52 s on 16 vCPUs (Intel Xeon)."]}}